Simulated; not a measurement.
{"film": "amorphous In–Ga–Zn oxide (In:Ga:Zn = 3:1:1)", "defect": "one added H", "method": "Plane-wave PAW DFT in VASP 6.6.1, with the potentials In_d, Ga_d_GW, Zn, O and H, at 450 eV, in a periodic amorphous cell of about 72 metal atoms, made self-consistent at the one k-point (¼, ¼, ¼). Each run begins with a rough one in PBEsol, which in a charged cell gives a BRMIX warning, as it starts from neutral atoms. Every run is a single point at a structure that r²SCAN relaxed in our DFT code, in a cell that a learned potential had quenched. A defect's structure is a minimum from a search about one site. It needn't be the lowest there, nor its charge the stable one. The cell has one defect for about 100 O, and a uniform background cancels any charge. Its O are matched to the perfect film's by the least movement, which also names any vacant site, and a distance from the defect is from the nearest of that site and its H. r²SCAN and LAK are meta-GGAs, and HSE06 is a screened hybrid. A shift is a core electron's binding energy, as XPS sees it, less its element's mean in the perfect cell. An initial-state shift has no hole, and is that of the depth of r²SCAN's 1s level, for the metals too. A shift with the hole comes from the cost in total energy of taking an electron from one atom's O 1s, In 3d, Ga 2p or Zn 2p shell and out of the cell, while the valence electrons relax, without spin, and the atoms and the other core electrons are held. That cost less the 1s level's depth is set against its mean over eight O, or two atoms of that metal, drawn at random from the perfect cell, and the difference is added to the initial-state shift. A defect's cell is aligned with the perfect one on the levels of the half of the atoms that lie furthest from the defect. The atoms described are any hydroxyl's O, the nearest metal to any H on metal and, where electrons are trapped, the nearby metal or pair of metals whose spheres gain most s electrons in r²SCAN. Beside an H, those must also match the metals that hold the electrons in our DFT code. If that leaves no O or no metal, the most changed one is added, which is that within 4 Å whose 1s level the defect moves most, up or down. In, Ga and Zn count as bonded to O within 2.65, 2.35 and 2.5 Å, and to H within 2.45, 2.2 and 2.25, and H to O within 1.3.", "film's_making": "The film is modelled by 8 cubic, periodic and stoichiometric cells of 168 atoms, with no surface and no hydrogen of their own. A learned potential cooled each from a melt, at 10 K/ps from 1,900 to 700 K, at no pressure. r²SCAN relaxed the cells to zero pressure, though a cube keeps a shear stress of about 1 GPa, and aged them: it put a vacancy (neutral, and +2) or a proton at each O, or a hydride beside each metal atom, relaxed, undid that and relaxed again, and kept any form that was over 0.04 eV lower with no O–O or metal–metal bond. A wider search can still find lower ones. A sputtered or ALD film isn't made so, and its structure may differ.", "known_errors": "An initial-state shift can have the wrong sign beside a defect: in our first 450 or so defects, r²SCAN's hole added 0.4 to 1.0 eV at a hydroxyl, and took 0.3 to 1.0 eV from a metal with trapped electrons, 0.2 ± 0.1 from a hydride's metal and 0.1 ± 0.2 from an O beside a vacancy. Beside a charged defect that was alone, with no free carriers, the shifts would be roughly 0.2 eV higher for each positive charge and lower for each negative one, which can be 100% of them, and that isn't added. The few drawn atoms leave the zero of the shifts with a hole unsure by about 0.04 eV, or 8% of a shift of 0.5 eV. In five defects' cells, a cutoff of 600 eV or four k-points moved r²SCAN's shifts by at most 0.01 eV, or 2% of their mean size. Between gases, such shifts were within about 5% of those of PySCF with all electrons, though each metal had only two or three gases. No larger cell was tried, and no second code has repeated a film.", "lab_check": "Against hydroxyls' measured O 1s shifts in eight crystalline hydroxides and oxyhydroxides, r²SCAN's were 14% (0.16 eV) off on average, mostly too small, which passes our bar of 25%. LAK's and HSE06's were 12% off. In amorphous InGaZnO₄, ZnGa₂O₄ and ZnAl₂O₄, seven separations of O 1s from a metal's line, less the same in that metal's own oxide, were 92% (0.23 eV) off in r²SCAN, which misses that bar, though the sources themselves scatter by 0.1 to 0.3 eV. The shifts of metal–metal bonds in GaSe and InSe had the right sign and were 33% too small, but are too few for a test. No shift at a vacancy or a hydride was checked.", "series": "XPS shifts: added H atoms in amorphous In–Ga–Zn oxide (In:Ga:Zn = 3:1:1)", "cell": {"name": "cell 1, site 95", "atoms_with_no_defect": "In42 Ga14 Zn14 O98", "side_Å": 13.01, "film's_density_g/cm³": 6.27}, "charge": "−1", "hydrogen_is": "H on metal", "atoms_within_4_Å_of_the_defect_or_described_below,_by_their_numbers_in_this_cell,_xyz_in_Å": "H 168: 0.00 0.00 0.00; Zn 62: 0.61 -1.32 0.87; In 11: -1.38 1.18 0.47; Zn 57: 1.76 0.12 -1.46; O 141: 2.39 -0.69 0.18; O 93: 0.03 -2.45 -0.60; O 117: -0.20 2.33 -1.01; O 94: 0.26 -0.30 -2.58; In 19: -1.48 -1.46 -1.69; O 91: -0.10 1.93 2.00; O 80: -2.28 0.43 -1.55; O 98: -2.31 -0.44 1.52; O 131: 0.30 -1.29 2.75; In 13: -0.81 1.56 -2.79; In 4: 3.16 1.17 0.86; In 17: 0.68 0.70 3.48; O 74: 3.04 1.57 -1.41; O 138: -2.79 -2.71 -0.55; Zn 66: -3.68 -1.43 0.62", "about_this_form": ["This form came from a search for H on metal, which usually isn't the lowest at this charge: in r²SCAN a hydroxyl beside a metal–metal bond is often lower.", "The film doesn't go back once this defect is undone, so its changes include a lasting rearrangement."], "atoms": [{"line": "O 1s of atom 98", "is": "the most changed O within 4 Å", "neighbours_(and_how_many_O_each_metal_has)": "Zn at 1.91 Å (4 O), In at 2.10 Å (6 O), In at 2.14 Å (5 O)", "from_the_defect_Å": 2.8, "in_the_perfect_film": "Zn at 1.92 Å (4 O), In at 2.11 Å (5 O), In at 2.14 Å (6 O)", "moved_from_there_Å": 0.2, "initial-state_shift_in_r²SCAN_eV": -0.7, "of_which_the_change_from_the_perfect_film_eV": -0.26, "shift_with_the_hole_eV": {"r²SCAN": -0.81, "LAK": -0.82, "HSE06": -0.85}}, {"line": "Zn 2p of atom 62", "is": "the nearest metal to an H on metal", "neighbours": "O at 1.91, 1.94 and 2.01 Å; H at 1.70 Å; nearest metal Zn at 2.97 Å", "from_the_defect_Å": 1.7, "in_the_perfect_film": "O at 1.90, 1.91 and 1.95 Å; nearest metal In at 3.11 Å", "moved_from_there_Å": 0.16, "initial-state_shift_in_r²SCAN_eV": 0.24, "of_which_the_change_from_the_perfect_film_eV": -0.18, "shift_with_the_hole_eV": {"r²SCAN": 0.0, "LAK": -0.06, "HSE06": 0.01}}], "other_atoms_within_4_Å": {"columns": "the atom (and its neighbours), its distance from the defect in Å, its initial-state shift in r²SCAN, and the change in that from the perfect film, in eV", "rows": ["In 11 (5 O and 1 H, was 5 O) 1.88 -0.40 -0.36", "Zn 57 (4 O) 2.29 0.41 0.02", "O 141 (InZn3) 2.49 0.10 -0.13", "O 93 (In2Zn) 2.52 -0.21 -0.16", "O 117 (In2Zn) 2.55 -0.37 -0.19", "O 94 (In2GaZn) 2.62 0.70 -0.11", "In 19 (5 O) 2.68 -0.20 -0.07", "O 91 (In2Zn2, was In2Zn) 2.79 -0.68 -0.26", "O 80 (In4) 2.79 0.04 -0.16", "O 131 (In2Zn2) 3.05 -0.02 -0.09", "In 13 (5 O) 3.30 0.39 -0.07", "In 4 (5 O) 3.47 -0.28 0.03", "In 17 (6 O) 3.61 -0.31 0.13", "O 74 (In2GaZn) 3.70 0.16 -0.04", "O 138 (In3Zn) 3.93 0.00 0.00", "Zn 66 (4 O) 4.00 -0.28 -0.14"]}, "initial-state_shifts_in_r²SCAN_of_the_cell's_98_O": {"mean_change_from_the_perfect_film_of_the_10_within_4_Å_eV": -0.14, "greatest_eV": {"here": 0.9, "at_the_same_sites_in_the_perfect_film": 0.86}, "number_over_+0.8_eV": {"here": 2, "at_the_same_sites_in_the_perfect_film": 3}}, "rough_addition_to_the_shifts_beside_the_defect_if_it_were_alone,_with_no_background_or_free_carriers,_as_a_point_charge_in_the_film's_calculated_static_permittivity_eV": -0.18, "mean_seconds_for_one_hole_on_16_vCPUs,_with_the_last_two_starting_from_r²SCAN's_orbitals": {"the start in PBEsol": 313, "r²SCAN": 698, "LAK": 722, "HSE06": 3280}, "run_times": ["r²SCAN ground state, with core levels and field gradients, in VASP, 2 runs (168 to 169 atoms): 529 to 711 s each on 16 vCPUs (Intel Xeon).", "single points with a core hole in r²SCAN, then LAK, then HSE06, in VASP, 2 runs (169 atoms): 4,069 to 5,961 s each on 16 vCPUs (Intel Xeon).", "LAK ground state, with core levels and field gradients, in VASP (169 atoms): 1,027 s on 16 vCPUs (AMD EPYC).", "HSE06 ground state, with core levels and field gradients, in VASP (169 atoms): 3,728 s on 16 vCPUs (AMD EPYC)."]}